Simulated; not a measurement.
{"formula": "EuYAl6(BO3)8", "space_group": "C2", "property": "Bader charges", "method": {"name": "r²SCAN, with Bader's analysis of the density", "program": "our DFT code", "known_error": "In our tests on over 100 crystals, our DFT code's and VASP's mean charges of an element differed by 0.01 e in the median, and by about 0.3 e at most, in perchlorates, where our DFT code's match a calculation with all the electrons."}, "notes": ["Sites are numbered by element in the order of the structure's list, and are given only where an element's atoms differ by 0.05 e or more.", "A Bader charge is not an oxidation state: in a salt it's usually smaller, and in an alloy it also counts how the atoms share the space.", "Our own script averages the atoms' charges, and gives any maximum of the density on a bond between two like atoms of a non-metal or metalloid to those atoms.", "The remaining notes are on the crystal's structure and ground state.", "r²SCAN puts Eu's filled 4f levels too high, which narrows the gap of a compound of divalent Eu or closes it, and its volume can be 5% too small. It also binds trivalent Eu too weakly, by about 0.6 eV for each Eu atom beyond its usual error, in our test against measurement.", "Beside the open 4f shell of trivalent Ce, Eu or Yb, the gap in r²SCAN usually opens at the 4f levels, and was 4 to 8 times too narrow in our tests on five oxides.", "r²SCAN can choose the wrong magnetic order, or give one to a crystal that really has none."], "caution": "The crystal's structure or ground state is in some doubt; see the notes after the results.", "values": {"mean_charges_e": {"Eu": 2.17, "Y": 2.31, "Al": 2.61, "B": 2.43, "O": -1.65}, "charges_of_unlike_sites_e": {"O1": -1.63, "O2": -1.62, "O3": -1.63, "O4": -1.62, "O5": -1.68, "O6": -1.68, "O7": -1.68, "O8": -1.66, "O9": -1.61, "O10": -1.63, "O11": -1.68, "O12": -1.68}, "mean_basin_volumes_Å3": {"Eu": 14.6, "Y": 12.3, "Al": 3.2, "B": 1.4, "O": 12.7}}, "structure": {"cell": {"a": 7.258, "b": 9.258, "c": 11.046, "beta": 102.78}, "sites": [["Eu", "2a", 0, -0.0111, 0], ["Y", "2b", 0, 0.4965, 0.5], ["Al", "2a", 0, 0.5602, 0], ["Al", "2b", 0, 0.0563, 0.5], ["Al", "4c", 0.0563, 0.2225, 0.2773], ["Al", "4c", 0.0552, 0.7222, 0.7755], ["B", "4c", 0.1899, 0.28, 0.9709], ["B", "4c", 0.1921, 0.7777, 0.4721], ["B", "4c", 0.2503, 0.0018, 0.75], ["B", "4c", 0.2475, 0.4432, 0.7477], ["O", "4c", 0.0606, 0.6984, 0.3912], ["O", "4c", 0.0617, 0.2006, 0.8893], ["O", "4c", 0.0859, 0.3768, 0.6857], ["O", "4c", 0.0942, 0.8724, 0.193], ["O", "4c", 0.1018, 0.0759, 0.6758], ["O", "4c", 0.1013, 0.5762, 0.1758], ["O", "4c", 0.1581, 0.2052, 0.4543], ["O", "4c", 0.1557, 0.7116, 0.9551], ["O", "4c", 0.1818, 0.4268, 0.9829], ["O", "4c", 0.1874, 0.9245, 0.4846], ["O", "4c", 0.2503, 0.0921, 0.2493], ["O", "4c", 0.2496, 0.8524, 0.7502]], "relaxed_in": "r²SCAN", "starting_structure": "a calculated one from the Materials Project"}, "ground_state": {"method": "r²SCAN", "program": "our DFT code", "energy_above_hull_meV_per_atom": 0, "magnetic_order": "ferromagnetic", "kind_of_order_is_decided_in_this_method": false}, "notes_on_the_results": {"notes": ["The remaining notes are on the crystal's structure and ground state.", "Its Eu has a moment of about 6 μB, which marks it as trivalent, or nearly so. The real trivalent ion has no moment in its ground state, since its orbital moment, which is left out here, cancels its spin. r²SCAN also puts its one empty majority-spin 4f level at or just above the Fermi level, which closes any real gap or makes it far too narrow.", "The magnetic order is undecided, since the lowest states are too close to rank with confidence."]}, "run_times": {"this_property": ["Our DFT code, r²SCAN single point with Bader charges (40 atoms, 120 k-points, spin-polarised): 2.4 min on 16 vCPUs (Intel Xeon)."]}}